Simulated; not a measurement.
{"formula": "SnS", "space_group": "Pnma", "property": "relaxed structure and ground state", "method": {"name": "PBEsol", "program": "dft", "in_general": "The crystal is relaxed with density functional theory in a plane-wave PAW code, using PBEsol, a GGA functional, with spin. DFT starts from a learned potential's guess (PET-MAD or PET-OMat) where that lies near the starting structure, and from the starting structure too where the guess goes far. A few collinear magnetic orders are tried wherever a moment survives, and the relaxation keeps the starting symmetry unless such an order lowers it. All this is at 0 K, for perfectly ordered crystals, without zero-point energy, spin–orbit coupling, a Hubbard U or long-range dispersion forces."}, "values": {"volume_Å3_per_atom": 23.41, "density_g_per_cm3": 5.35, "formation_energy_eV_per_atom": -0.487, "band_gap_eV": 0.56, "least_direct_gap_eV": 0.65, "magnetic_order": "none"}, "structure": {"cell": {"a": 11.092, "b": 3.983, "c": 4.238}, "sites": [["Sn", "4c", 0.1184, 0.25, 0.1114], ["S", "4c", 0.3533, 0.25, 0.0253]], "relaxed_in": "PBEsol", "starting_structure": "a measured one from the Crystallography Open Database", "before_relaxation": {"space_group": "Pnma", "cell": {"a": 11.2, "b": 3.987, "c": 4.334}, "sites": [["Sn", "4c", 0.1194, 0.25, 0.1198], ["S", "4c", 0.3508, 0.25, 0.0207]]}}, "measured": ["Measured at an unlisted temperature: a = 11.200 Å, b = 3.987 Å and c = 4.334 Å (Zeitschrift für Kristallographie 148, 295, 1978; COD 8104281). The relaxed volume is 3.3% smaller. In the measured cell, the relaxed fractional coordinates put every atom within 0.04 Å of its measured place."], "notes_on_the_results": {"notes": ["Relaxed SnS: space group Pnma, 8 atoms in the primitive cell, 23.41 Å³ per atom, 5.35 g/cm³", "Neighbours: Sn has 6 S (3 at 2.63 to 2.67 and 3 at 3.20 to 3.32 Å). S has 6 Sn (3 at 2.63 to 2.67 and 3 at 3.20 to 3.32 Å). The shortest Sn–Sn distance is 3.43 Å.", "The strongest bonds, judged by their lengths, form layers, and the shortest contact between those is Sn–S at 3.32 Å.", "Formation energy: −0.487 eV per atom, from white Sn (space group I4_1/amd; PBEsol puts this form 26 meV per atom lower than grey Sn) and orthorhombic S₈ (space group Fddd).", "Magnetism: no moments survive from a start with parallel spins.", "Band gap (PBEsol): 0.56 eV, indirect, from a point near k = (0, 0, 0.43) to a point near k = (0, 0.31, 0). The least direct gap is 0.65 eV, at a point near k = (0, 0.31, 0). Here k is in the reciprocal axes of the conventional cell."]}, "run_times": {"this_calculation": ["PBEsol single point (8 atoms, 50 k-points, spin-polarised): 9 s on 4 vCPUs (Intel Xeon).", "PBEsol relaxation, 3 runs (8 atoms): from 38 s (50 k-points, 12 steps) to 84 s (200 k-points, 9 steps) on 4 vCPUs (AMD EPYC), summing to 2.7 min.", "PBEsol single point with band energies, 4 runs (8 atoms, 120 k-points): from 8 s (bands at 28 k-points) to 21 s (bands at 145 k-points) on 4 vCPUs (AMD EPYC), summing to 46 s.", "Together these used 14 vCPU-minutes."]}}